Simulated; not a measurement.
{"material": "amorphous SiO₂/largely crystalline HfO₂ with an oxide layer of Tb, at 10.9×10¹⁴ cations/cm²", "family": "thinner and thicker dipole layers between amorphous silica and largely crystalline hafnia", "design": {"dopant": "Tb", "codopant": null, "share": 50, "cations": 12}, "added_cations_1e14_per_cm2": {"Tb": 10.88}, "method": "Learned potentials made this structure. NEP89 quenched the two films, and PET-MAD relaxed them, and then, with every mass set to 25 u, melted the middle of the stack at 5000 K, held it at 3200 K for 4.5 ps, cooled it to 1400 K in 9 ps and then to 100 K, and relaxed it. r²SCAN in our DFT code at 500 eV (PAW, Γ point, dipole correction) then relaxed it for up to 12 steps, towards 0.12 eV/Å. Atoms tagged 0 stayed where the potentials put them, and those tagged 2 moved as one body. The undoped stacks' and crystalline oxides' values were calculated beforehand in our DFT code, with the same PAW files. A threshold shift is the vacuum step of a blank, which is the same stack with a layer of HfO₂, less this stack's. The learned potential is poor for open 4f shells, so it melted Y in place of Tb, and only the DFT relaxation tells the two apart. There Tb is trivalent, with its 4f electrons held in the core, so their levels are left out of the gap. The blank's layer has as many cations as this one. What HSE06 adds to the blank is taken from a blank with eight. No cell was tested for whether bonds still join the silica to the hafnia.", "check_against_measurements": "At this dose the method failed its check. With La, Al and Y, mean shifts from the blank were 0.37 V off, where predicting no shift gives 0.29, though the three came out in the measured order. From the stack with no layer, which wasn't the check's zero, they were 0.20 V off. The measured values were interpolated or scaled from other doses, and the other elements and quantities are unchecked at this one. No measured shift was compared for Tb.", "limits": "There is no silicon channel, gate metal or fixed charge, and the layer was put at the interface by hand. The potentials have no explicit long-range electrostatics. PET-MAD's energies favour large dipoles more than r²SCAN's do, so it probably exaggerates differences between layers. The slab's free faces can set its gap. The melt's height is fixed by an assumed volume for each oxide, which the added thickness mostly repeats.", "note": "This is one small glass. Its step scatters from glass to glass by 0.6 to 1.2 V, depending on the layer, so only the mean of many is a prediction. A state's shares are as our DFT code divides it among the atoms, and another division would give other shares.", "caution": "Some of these results are doubtful; see the notes after them.", "zero_of_the_shifts": "The blank only adds HfO₂ to HfO₂, which should shift nothing, yet its vacuum step lies 0.41 ± 0.05 V from that of the stack with no layer, for an unknown cause. So the zero of these shifts is unsure by about that much, and those from the blank were mostly more negative than the measured ones.", "threshold_shift_of_all_cells_V": {"mean": -0.633, "standard_error": 0.089, "cells": 128, "mean_from_the_stack_with_no_layer": -0.223}, "r2SCAN": {"vacuum_step_hafnia_less_silica_eV": -0.995, "slab_gap_eV": 4.114, "highest_filled_state_shares": {"O": 0.94, "Si": 0.0, "Hf": 0.06, "Tb": 0.01}, "lowest_empty_state_shares": {"O": 0.51, "Si": 0.0, "Hf": 0.39, "Tb": 0.09}, "threshold_shift_V": 0.901, "largest_force_left_eV_per_angstrom": 0.159, "dopants": {"Tb": {"effective_coordination_number": 5.82, "oxygen_bond_angstrom": 2.309, "share_of_its_oxygens_on_Si": 0.35, "share_of_its_oxygens_on_Hf": 0.62}}, "Si_O_Si_bridges": 42, "oxygens_on_one_Si": 12, "O_O_bonds": 0}, "HSE06_on_that_structure": {"vacuum_step_hafnia_less_silica_eV": -1.096, "slab_gap_eV": 5.172}, "structure_from_the_learned_potentials": {"cell_angstrom": [10.5, 10.5, 30.0], "elements": "O O O O Si O O Si O O O Si O O Si O O Si O O O O O O O O O O Si O Si O Si O O Si O Si O O O O Si O Si O O Si O O Si Si Si O O Si O O O O O Si Si O Si Si O Si Si Si O O O O O O O O O O O Hf Hf O Hf Hf O O O O O O O O O O O O O Hf O Hf O Hf O O O Hf O O O O Hf O O O O O Hf O Hf O Hf Hf Hf Hf Hf Hf Hf Hf O O O Hf Hf O O Hf O O O Hf O Hf Tb Tb O Tb Tb O O Tb O O Tb Tb Tb O O Tb O O O O O O O O Tb Tb Tb O O O", "tags": "101111010100111100110011010010011000100010010101010101110000000101001001112111112221212111222121222222121211122211112212112111112122122222221112111111111111111111111111111111", "positions_angstrom": [[1.177, 1.864, 9.734], [8.316, 8.392, 5.195], [7.863, 2.303, 11.319], [9.735, 0.278, 14.463], [8.829, 3.62, 11.417], [7.962, 7.639, 11.979], [6.318, 6.711, 5.016], [2.444, 2.14, 10.758], [1.421, 1.264, 5.27], [6.043, 0.899, 10.17], [6.534, 1.057, 5.695], [5.37, 5.598, 5.708], [4.079, 9.497, 9.935], [4.272, 5.209, 9.402], [6.893, 8.013, 13.177], [10.202, 8.362, 10.958], [9.181, 1.003, 5.336], [1.27, 0.757, 8.567], [5.759, 1.675, 12.826], [9.369, 3.821, 9.856], [0.269, 9.429, 5.471], [5.67, 9.144, 5.503], [5.481, 8.695, 12.827], [3.156, 7.539, 8.521], [2.613, 5.385, 7.311], [9.488, 8.103, 15.078], [7.86, 4.992, 7.872], [8.038, 2.604, 7.053], [4.216, 4.578, 10.882], [3.978, 0.631, 5.471], [2.709, 4.539, 5.927], [10.146, 6.755, 21.276], [0.864, 7.709, 11.851], [3.137, 3.019, 6.224], [5.168, 0.045, 7.768], [8.206, 8.943, 8.095], [1.54, 9.739, 9.207], [0.126, 0.5, 5.854], [1.202, 4.577, 5.335], [2.591, 0.856, 7.64], [2.074, 1.629, 12.243], [9.595, 8.329, 7.517], [6.825, 8.054, 5.778], [4.405, 5.705, 12.019], [2.78, 1.459, 6.139], [3.685, 1.525, 9.899], [8.992, 4.563, 5.533], [8.813, 9.575, 14.973], [10.44, 6.802, 5.542], [5.464, 3.508, 11.103], [10.389, 5.257, 6.016], [2.718, 8.663, 9.588], [3.793, 6.082, 8.152], [7.442, 9.341, 14.094], [9.05, 6.348, 9.696], [6.266, 2.025, 11.345], [3.939, 5.173, 5.039], [8.042, 10.459, 7.53], [7.034, 8.044, 7.407], [0.086, 0.824, 7.466], [4.993, 6.322, 7.109], [9.786, 8.22, 5.901], [7.77, 4.099, 6.523], [8.044, 8.827, 9.674], [9.235, 4.966, 8.742], [4.741, 0.373, 9.352], [6.305, 4.276, 5.864], [5.329, 0.082, 6.146], [8.789, 7.69, 10.558], [7.97, 1.132, 6.418], [10.423, 5.112, 7.65], [2.272, 7.767, 10.903], [0.991, 9.859, 16.61], [7.606, 5.128, 19.115], [5.908, 6.968, 24.929], [2.168, 6.848, 20.247], [7.448, 3.274, 20.802], [5.048, 5.602, 19.354], [1.991, 10.472, 21.163], [4.928, 3.474, 21.323], [8.671, 1.717, 23.167], [1.951, 8.714, 24.556], [4.537, 10.465, 23.456], [8.576, 10.019, 16.587], [9.785, 3.467, 23.456], [8.997, 6.687, 19.57], [5.949, 5.212, 22.973], [3.032, 9.222, 18.865], [5.181, 9.718, 16.454], [7.441, 7.058, 20.815], [8.35, 6.963, 24.982], [3.099, 10.464, 24.98], [3.422, 5.215, 23.168], [7.857, 4.801, 12.0], [0.658, 6.967, 24.928], [10.156, 3.351, 21.176], [5.908, 3.464, 24.931], [0.701, 8.713, 22.971], [3.099, 3.464, 24.984], [1.95, 5.214, 24.556], [8.35, 10.464, 24.98], [7.203, 8.714, 24.557], [5.693, 4.743, 16.514], [1.951, 1.712, 24.556], [9.964, 8.454, 19.118], [0.699, 5.215, 22.97], [9.931, 10.425, 21.374], [3.365, 0.476, 19.837], [4.772, 10.481, 21.326], [3.422, 1.716, 23.167], [8.673, 8.714, 23.167], [8.67, 5.216, 23.166], [3.72, 5.29, 16.038], [10.097, 1.705, 18.968], [0.9, 6.922, 17.034], [2.24, 4.409, 17.014], [8.35, 3.466, 24.983], [5.949, 1.706, 22.974], [3.904, 7.344, 19.477], [0.698, 1.706, 22.972], [6.221, 5.015, 20.824], [7.186, 0.031, 20.293], [7.202, 1.713, 24.558], [6.379, 8.792, 20.924], [7.197, 3.316, 16.415], [0.408, 5.004, 16.906], [0.558, 1.482, 20.811], [8.891, 3.314, 19.251], [4.536, 3.466, 23.46], [6.134, 1.716, 20.808], [3.099, 6.964, 24.981], [5.95, 8.712, 22.973], [6.465, 1.604, 15.857], [9.787, 10.466, 23.454], [7.202, 5.214, 24.558], [3.422, 8.715, 23.166], [0.659, 3.466, 24.926], [4.537, 6.966, 23.457], [5.909, 10.466, 24.929], [0.658, 10.465, 24.928], [10.262, 5.055, 19.044], [10.108, 8.374, 17.091], [5.765, 8.449, 19.052], [9.787, 6.965, 23.454], [1.523, 3.659, 13.599], [5.975, 4.538, 13.352], [6.803, 6.624, 13.987], [5.445, 0.142, 14.414], [6.554, 0.222, 17.811], [3.371, 9.852, 14.397], [1.209, 2.071, 15.063], [0.87, 8.685, 20.78], [10.062, 3.598, 12.469], [0.261, 4.93, 14.95], [9.149, 5.64, 13.645], [1.145, 5.063, 20.83], [10.369, 1.312, 16.597], [8.453, 7.109, 17.583], [0.509, 6.272, 12.425], [6.336, 6.518, 17.729], [7.412, 2.32, 18.27], [2.215, 2.102, 19.797], [7.711, 4.11, 14.68], [3.761, 4.247, 14.352], [2.797, 3.734, 11.037], [4.081, 6.947, 17.445], [3.346, 6.988, 15.004], [1.405, 8.692, 13.007], [1.416, 0.219, 13.846], [3.535, 7.778, 13.052], [3.182, 8.802, 16.463], [4.806, 7.252, 21.327], [9.308, 3.529, 17.038], [5.063, 1.35, 19.122]]}, "structure_after_r2SCAN": {"cell_angstrom": [10.5, 10.5, 30.0], "elements": "O O O O Si O O Si O O O Si O O Si O O Si O O O O O O O O O O Si O Si O Si O O Si O Si O O O O Si O Si O O Si O O Si Si Si O O Si O O O O O Si Si O Si Si O Si Si Si O O O O O O O O O O O Hf Hf O Hf Hf O O O O O O O O O O O O O Hf O Hf O Hf O O O Hf O O O O Hf O O O O O Hf O Hf O Hf Hf Hf Hf Hf Hf Hf Hf O O O Hf Hf O O Hf O O O Hf O Hf Tb Tb O Tb Tb O O Tb O O Tb Tb Tb O O Tb O O O O O O O O Tb Tb Tb O O O", "tags": "101111010100111100110011010010011000100010010101010101110000000101001001112111112221212111222121222222121211122211112212112111112122122222221112111111111111111111111111111111", "positions_angstrom": [[1.278, 1.895, 9.701], [8.316, 8.392, 5.195], [8.091, 2.058, 11.081], [10.12, -0.012, 14.176], [9.02, 3.395, 11.306], [8.174, 7.31, 11.946], [6.318, 6.711, 5.016], [2.619, 2.077, 10.637], [1.421, 1.264, 5.27], [6.116, 0.674, 10.228], [6.534, 1.057, 5.695], [5.37, 5.598, 5.708], [4.083, 9.461, 9.945], [4.301, 5.228, 9.397], [7.193, 7.722, 13.184], [10.323, 8.32, 11.0], [9.181, 1.003, 5.336], [1.27, 0.757, 8.567], [6.07, 1.79, 12.765], [9.447, 3.762, 9.756], [0.269, 9.429, 5.471], [5.67, 9.144, 5.503], [5.836, 8.418, 12.716], [3.198, 7.587, 8.385], [2.613, 5.385, 7.311], [9.916, 7.761, 14.662], [7.86, 4.992, 7.872], [8.038, 2.604, 7.053], [4.473, 4.444, 10.797], [3.978, 0.631, 5.471], [2.709, 4.539, 5.927], [10.929, 6.25, 20.749], [1.018, 7.522, 11.753], [3.137, 3.019, 6.224], [5.168, 0.045, 7.768], [8.206, 8.943, 8.095], [1.548, 9.736, 9.201], [0.126, 0.5, 5.854], [1.202, 4.577, 5.335], [2.591, 0.856, 7.64], [2.355, 1.4, 12.061], [9.595, 8.329, 7.517], [6.825, 8.054, 5.778], [4.78, 5.487, 11.972], [2.78, 1.459, 6.139], [3.83, 1.528, 9.73], [8.992, 4.563, 5.533], [9.263, 9.248, 14.681], [10.44, 6.802, 5.542], [5.682, 3.335, 10.763], [10.389, 5.257, 6.016], [2.735, 8.646, 9.499], [3.793, 6.082, 8.152], [7.813, 9.095, 13.942], [9.146, 6.329, 9.656], [6.483, 1.937, 11.205], [3.939, 5.173, 5.039], [8.042, 10.459, 7.53], [7.034, 8.044, 7.407], [0.086, 0.824, 7.466], [4.993, 6.322, 7.109], [9.786, 8.22, 5.901], [7.77, 4.099, 6.523], [8.136, 8.786, 9.691], [9.235, 4.966, 8.742], [4.814, 0.294, 9.345], [6.305, 4.276, 5.864], [5.329, 0.082, 6.146], [8.93, 7.644, 10.537], [7.97, 1.132, 6.418], [10.423, 5.112, 7.65], [2.35, 7.635, 10.727], [1.527, 9.51, 16.155], [8.222, 4.687, 18.564], [6.715, 6.43, 24.396], [2.954, 6.316, 19.716], [8.198, 2.939, 20.456], [5.729, 5.126, 18.723], [2.738, 9.984, 20.73], [5.66, 2.99, 20.762], [9.478, 1.178, 22.633], [2.758, 8.175, 24.022], [5.344, 9.926, 22.923], [9.126, 9.537, 16.324], [10.591, 2.928, 22.922], [9.691, 6.201, 19.141], [6.756, 4.673, 22.44], [3.687, 8.741, 18.466], [5.633, 9.414, 16.08], [8.185, 6.563, 20.386], [9.157, 6.424, 24.448], [3.905, 9.926, 24.446], [4.228, 4.677, 22.634], [8.009, 4.493, 11.979], [1.464, 6.428, 24.394], [10.903, 2.83, 20.721], [6.715, 2.926, 24.397], [1.507, 8.174, 22.437], [3.905, 2.926, 24.45], [2.757, 4.676, 24.022], [9.156, 9.925, 24.446], [8.009, 8.175, 24.023], [6.031, 4.243, 16.044], [2.758, 1.174, 24.022], [10.532, 7.968, 18.629], [1.506, 4.677, 22.436], [10.69, 9.874, 20.836], [4.08, 0.006, 19.4], [5.545, 9.897, 20.782], [4.228, 1.177, 22.633], [9.48, 8.175, 22.633], [9.477, 4.677, 22.632], [4.031, 4.954, 15.798], [10.741, 1.246, 18.561], [1.705, 6.649, 16.595], [2.591, 4.09, 16.815], [9.156, 2.928, 24.45], [6.756, 1.168, 22.44], [4.67, 6.868, 18.971], [1.505, 1.167, 22.438], [6.871, 4.634, 20.279], [7.93, -0.439, 19.792], [8.008, 1.174, 24.024], [7.154, 8.344, 20.411], [7.683, 2.908, 16.277], [0.761, 4.768, 16.579], [1.288, 0.966, 20.338], [9.592, 2.87, 18.932], [5.342, 2.927, 22.926], [6.932, 1.336, 20.231], [3.905, 6.426, 24.447], [6.756, 8.174, 22.44], [7.12, 1.204, 15.598], [10.594, 9.927, 22.921], [8.008, 4.676, 24.024], [4.228, 8.176, 22.633], [1.465, 2.928, 24.392], [5.343, 6.428, 22.923], [6.715, 9.927, 24.396], [1.464, 9.926, 24.394], [10.915, 4.56, 18.706], [10.764, 7.945, 16.616], [6.611, 7.933, 18.496], [10.594, 6.427, 22.921], [1.857, 3.387, 13.364], [6.246, 4.168, 13.445], [7.161, 6.426, 14.151], [5.843, -0.102, 14.125], [7.148, -0.303, 17.427], [3.796, 9.552, 14.062], [1.622, 1.796, 14.837], [1.642, 8.172, 20.221], [10.295, 3.341, 12.284], [0.666, 4.703, 14.651], [9.44, 5.415, 13.492], [1.98, 4.489, 20.29], [10.783, 0.978, 16.293], [9.493, 6.253, 16.965], [0.638, 6.039, 12.123], [7.02, 6.062, 17.009], [7.999, 1.828, 18.13], [2.92, 1.643, 19.354], [8.178, 3.856, 14.639], [4.015, 3.882, 14.141], [3.027, 3.632, 11.034], [4.785, 6.593, 16.942], [3.747, 6.614, 14.637], [1.681, 8.341, 12.963], [1.832, -0.064, 13.648], [3.846, 7.515, 12.74], [3.648, 8.411, 16.072], [5.62, 6.631, 20.784], [9.81, 3.098, 16.751], [5.714, 0.913, 18.665]]}, "notes_on_the_results": {"known_limit": "Where our DFT code holds a lanthanide's 4f shell in the core, it uses pslibrary's PAW files with an added f projector. That projector was set by agreement with VASP, so a repeat in VASP isn't wholly independent. "}, "run_times": ["melt and quench of 2 cells with the learned potential PET-MAD, 64 runs (174 atoms): 2,714 to 5,619 s each on 4 vCPUs (AMD EPYC, Intel Xeon).", "r²SCAN relaxation in our DFT code, 128 runs (174 atoms): 144 to 793 s each on 16 vCPUs (AMD EPYC, Intel Xeon).", "HSE06 single point in our DFT code, 4 runs (174 atoms): 538 to 1,112 s each on 16 vCPUs (AMD EPYC, Intel Xeon)."]}